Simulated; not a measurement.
{"formula": "Ni8ZnP2", "space_group": "P-1", "property": "electric field gradients and quadrupole couplings", "method": {"name": "r²SCAN", "program": "our DFT code", "known_error": "In our tests on 74 crystals, 83 quadrupole couplings of various elements lay typically 10% from the measured ones, and within 25% four times in five, though small ones can be far off."}, "notes": ["The gradients are for atoms at rest. Vzz is the tensor's principal value of largest size. A coupling is the size of eQVzz/h, for the isotope's tabulated quadrupole moment Q (Stone, IAEA, INDC(NDS)-0833, 2021). A site's number counts its element's sites in the structure's order.", "The gradient at Ni1, Ni2, Ni3 and Ni4 is less sure than the known error says. In our repeats of gradients over 0.3 × 10²¹ V/m² that passed our other checks, our DFT code's and VASP's sizes differed by over a quarter at 17 of 48 sites of Ni and 12 of 44 of Ir, against 4% of all others."], "caution": "Some of these results are doubtful; see the notes after them.", "values": {"sites": {"Ni1": {"Vzz_1e21_V_per_m2": -3.09, "asymmetry": 0.91, "isotope": "61Ni", "quadrupole_coupling_size_MHz": 12.1, "highest_NQR_line_MHz": 6.83}, "Ni2": {"Vzz_1e21_V_per_m2": 2.99, "asymmetry": 0.86, "isotope": "61Ni", "quadrupole_coupling_size_MHz": 11.7, "highest_NQR_line_MHz": 6.53}, "Ni3": {"Vzz_1e21_V_per_m2": -2.65, "asymmetry": 0.45, "isotope": "61Ni", "quadrupole_coupling_size_MHz": 10.4, "highest_NQR_line_MHz": 5.36}, "Ni4": {"Vzz_1e21_V_per_m2": 3.89, "asymmetry": 0.28, "isotope": "61Ni", "quadrupole_coupling_size_MHz": 15.2, "highest_NQR_line_MHz": 7.72}, "Zn": {"Vzz_1e21_V_per_m2": 6.6, "asymmetry": 0.12, "Vzz_axis": "at 69° to its shortest bond (to Ni)", "isotope": "67Zn", "quadrupole_coupling_size_MHz": 19.5, "highest_NQR_line_MHz": 5.83}, "P": {"Vzz_1e21_V_per_m2": -1.96, "asymmetry": 0.97}}}, "structure": {"cell": {"a": 4.312, "b": 4.938, "c": 6.376, "alpha": 109.48, "beta": 103.32, "gamma": 99.4}, "sites": [["Ni", "2i", 0.1451, 0.8914, 0.3582], ["Ni", "2i", 0.2031, 0.4192, 0.3809], ["Ni", "2i", 0.25, 0.5798, 0.9713], ["Ni", "2i", 0.3894, 0.8969, 0.7637], ["Zn", "1a", 0, 0, 0], ["P", "2i", 0.3939, 0.3059, 0.682]], "relaxed_in": "r²SCAN", "starting_structure": "a calculated one from the Alexandria database"}, "ground_state": {"method": "r²SCAN", "program": "our DFT code", "energy_above_hull_meV_per_atom": 53, "magnetic_order": "none"}, "notes_on_the_results": {"notes": ["At Ni1, Ni2, Ni3, Ni4 and P, a coarser mesh of k-points may change the gradient by up to a quarter, or by 0.04 × 10²¹ V/m² where it is small.", "Where the asymmetry is near 1, Vzz's sign and axis say little."]}, "run_times": {"this_property": ["Our DFT code, r²SCAN single point with electric field gradients, 2 runs (11 atoms): 37 s (784 k-points) and 80 s (1,800 k-points) on 16 vCPUs (AMD EPYC)."]}}